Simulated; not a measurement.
{"formula": "Bi4MgO9", "space_group": "P2/c", "property": "elastic stiffness", "method": {"name": "r²SCAN, from the stresses under strains of about 1% with the atoms relaxed, at 0 K", "program": "dft", "known_error": "In our tests of r²SCAN on semiconductors and insulators without moments, the bulk modulus was typically 6% from the measured one (167 crystals), and the shear modulus 4%, mostly too high (57)."}, "notes": ["The constants are the independent ones, in Voigt's notation, with x along a and y in the plane of a and b.", "The first three moduli are a polycrystal's, as Hill's means of Reuss's and Voigt's bounds, and they give the sound speeds and the Debye temperature. The hydrostatic bulk modulus is a single crystal's, in the limit of zero pressure. The minimum conductivity is Cahill's estimate of what vibrations alone would carry in the same solid fully disordered, at high temperature, and isn't the crystal's.", "An elastically stable crystal can still have unstable vibrations.", "The values leave out spin–orbit coupling.", "The remaining notes are on the crystal's structure and ground state.", "The gap in r²SCAN is typically 20 to 30% too narrow, by our tests."], "structure": {"cell": {"a": 8.258, "b": 5.659, "c": 11.153, "beta": 130.19}, "sites": [["Bi", "4g", 0.2007, 0.1928, 0.0534], ["Bi", "4g", 0.3741, 0.2682, 0.8515], ["Mg", "2e", 0, 0.2687, 0.25], ["O", "2f", 0.5, 0.0618, 0.25], ["O", "4g", 0.1282, 0.1391, 0.6141], ["O", "4g", 0.1875, 0.3842, 0.2022], ["O", "4g", 0.2405, 0.0095, 0.4132], ["O", "4g", 0.2566, 0.4631, 0.9566]], "relaxed_in": "r²SCAN", "starting_structure": "a calculated one from the Materials Project"}, "values": {"bulk_modulus_GPa": 91.5, "shear_modulus_GPa": 36.6, "young_modulus_GPa": 96.9, "poisson_ratio": 0.32, "elastically_stable": true, "elastic_constants_GPa": {"C11": 122, "C12": 65.1, "C13": 91.1, "C22": 154, "C23": 62.4, "C33": 134, "C44": 39.6, "C55": 53.1, "C66": 41.5, "C15": -18.4, "C25": -9.9, "C35": -20.6, "C46": -6.0}, "density_g_per_cm3": 8.38, "hydrostatic_bulk_modulus_GPa": 88.9, "bulk_modulus_bounds_GPa": [88.9, 94.1], "shear_modulus_bounds_GPa": [33.7, 39.6], "universal_anisotropy_index": 0.93, "bulk_over_shear_modulus": 2.5, "young_moduli_along_x_y_z_GPa": [55.2, 116, 63.1], "linear_compressibilities_along_x_y_z_per_TPa": [4.27, 3.51, 3.46], "longitudinal_sound_speed_km_per_s": 4.09, "transverse_sound_speed_km_per_s": 2.09, "mean_sound_speed_km_per_s": 2.34, "debye_temperature_K": 288, "minimum_lattice_thermal_conductivity_W_per_m_K": 0.78}, "ground_state": {"method": "r²SCAN", "program": "dft", "energy_above_hull_meV_per_atom": 68, "magnetic_order": "none"}, "run_times": {"this_property": ["r²SCAN relaxation in a fixed cell for the elastic constants, 9 runs (28 atoms, 48 k-points): from 15 s (4 steps) to 49 s (7 steps) on 16 vCPUs (AMD EPYC), summing to 5.6 min."]}}